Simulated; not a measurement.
{"formula": "C14H8Br2N2O2Re", "space_group": "P-1", "property": "magnetic ground state among collinear orders", "method": {"name": "r²SCAN+rVV10", "program": "dft", "known_error": "On insulators without a U in our tests, it told rightly whether a magnet has a net moment or is an antiferromagnet in 124 of 135, missed measured ordered moments by 0.4 μB on average, and gave an order to 9 of 22 that really have none. Its competing phases and elements may have used any of our builds. Put on one zero, their energies agreed within 0.13 meV per atom in nine of ten, but about one magnetic run in fifty ended in another state."}, "notes": ["The moments are spins alone, and a site's is that within a sphere whose radius is about 0.4 of its atom's shortest bond.", "A label such as Br1 counts that element's sites, in the structure's order.", "The values with spin–orbit coupling rest on a further run, with no atom moved and the spins started along c. All the others leave it out.", "Without a U, the gap in r²SCAN+rVV10 of a compound with moments on an open d shell can be several times too narrow.", "The magnetic orders were compared without spin–orbit coupling, which is strong on Re, and can change which is lowest."], "caution": "Some of these results are doubtful; see the notes after them.", "structure": {"cell": {"a": 6.621, "b": 9.219, "c": 12.529, "alpha": 109.37, "beta": 99.72, "gamma": 92.34}, "sites": [["N", "2i", 0.062, 0.0734, 0.3148], ["N", "2i", 0.3741, 0.041, 0.2034], ["H", "2i", 0.0671, 0.4552, 0.8135], ["H", "2i", 0.1129, 0.7896, 0.5784], ["H", "2i", 0.2134, 0.5148, 0.0787], ["H", "2i", 0.2579, 0.2792, 0.6699], ["H", "2i", 0.2811, 0.1164, 0.9572], ["H", "2i", 0.3176, 0.0091, 0.5615], ["H", "2i", 0.3816, 0.8651, 0.8437], ["H", "2i", 0.4852, 0.3602, 0.9743], ["Re", "2i", 0.2561, 0.2534, 0.2926], ["C", "2i", 0.0157, 0.2051, 0.7423], ["C", "2i", 0.0271, 0.6456, 0.1896], ["C", "2i", 0.086, 0.9075, 0.6233], ["C", "2i", 0.0999, 0.9266, 0.2578], ["C", "2i", 0.1268, 0.4348, 0.3649], ["C", "2i", 0.1687, 0.1811, 0.6747], ["C", "2i", 0.1833, 0.6292, 0.13], ["C", "2i", 0.2018, 0.0321, 0.6148], ["C", "2i", 0.2651, 0.9092, 0.1972], ["C", "2i", 0.3101, 0.7605, 0.134], ["C", "2i", 0.4117, 0.1143, 0.915], ["C", "2i", 0.4406, 0.3905, 0.2615], ["C", "2i", 0.4674, 0.9716, 0.8509], ["C", "2i", 0.4763, 0.7518, 0.0765], ["O", "2i", 0.0437, 0.5419, 0.4032], ["O", "2i", 0.4463, 0.5322, 0.7633], ["Br", "2i", 0.0015, 0.2102, 0.1064], ["Br", "2i", 0.4735, 0.2674, 0.4812]], "relaxed_in": "r²SCAN+rVV10", "starting_structure": "a measured one from the Crystallography Open Database"}, "values": {"magnetic_order": "antiferromagnetic", "kind_of_order_is_decided_in_this_method": false, "net_moment_μB_per_formula_unit": 0.0, "site_moments_μB": {"Re": [0.32, -0.32], "Br1": [0.06, -0.06], "Br2": [0.08, -0.08]}, "with_spin_orbit": {"sizes_of_spin_moments_μB": {"Re": 0.31}}, "without_it_on_the_same_k_points": {"sizes_of_spin_moments_μB": {"Re": 0.32}}, "list_of_orders": [{"order": "spins opposed in all of the Re–Re pairs at 5.96 Å, none at 6.62 Å, all at 7.40 Å and none at 8.42 Å", "energy_meV_per_magnetic_atom": -0.9}, {"order": "the ground state's order (spins opposed in all of the Re–Re pairs at 5.96 Å, none at 6.62 Å, all at 7.40 Å and all at 8.42 Å)", "energy_meV_per_magnetic_atom": -0.9}, {"order": "spins opposed in all of the Re–Re pairs at 5.96 Å, all at 6.62 Å, all at 7.40 Å and all at 8.42 Å", "energy_meV_per_magnetic_atom": -0.8}, {"order": "spins opposed in all of the Re–Re pairs at 5.96 Å, all at 6.62 Å, all at 7.40 Å and none at 8.42 Å", "energy_meV_per_magnetic_atom": -0.8}, {"order": "parallel spins", "energy_meV_per_magnetic_atom": 0}]}, "ground_state": {"method": "r²SCAN+rVV10", "program": "dft", "energy_above_hull_meV_per_atom": 247}, "notes_on_the_results": {"notes": ["By their coarse meshes of k-points, the list's energies can be several meV off.", "The lowest orders that were compared lie within 1 meV per magnetic atom of each other, so in this method the crystal would order only below about 10 K, if at all, unless other pairs of spins couple more strongly.", "The magnetic order is undecided, since the lowest states are too close to rank with confidence. One of them has a net moment of 1.0 μB per formula unit, and the values are for another. Spins are opposed in all of the Re–Re pairs at 5.96 Å and in none at 6.62 Å. The spins form alternating (001) layers, 4.8 to 6.8 Å apart.", "This is the lowest state found from 17 collinear starts. The list's distances and energies, per Re, are from rougher runs with fewer k-points, on the structure relaxed from parallel spins. With the two compared states relaxed and with the full k-points, this state lies 1.0 meV per Re below parallel spins. The gap depends on the order: in r²SCAN+rVV10 and on the same k-points, another state, with a net moment of 1.0 μB per formula unit, has a gap that is 0.13 eV narrower. The list leaves out further states, from −0.7 up."]}}